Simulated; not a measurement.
{"formula": "EuZnOSe", "space_group": "P6_3mc", "property": "magnetic ground state among collinear orders", "method": {"name": "r²SCAN", "program": "dft", "known_error": "On compounds whose moments are Eu's in our tests, it told rightly whether a magnet has a net moment or is an antiferromagnet in 40 of 65, gave a net moment to 25 of the 51 antiferromagnets, and gave moments to all 6 that have no magnetic order. Its competing phases and elements may have used any of our builds. Put on one zero, their energies agreed within 0.13 meV per atom in nine of ten, but about one magnetic run in fifty ended in another state."}, "notes": ["The moments are spins alone, and a site's is that within a sphere whose radius is about 0.4 of its atom's shortest bond.", "The polarisation is averaged over about 0.1 eV.", "r²SCAN can make the volume of a compound of divalent Eu 5% too small.", "r²SCAN can choose the wrong magnetic order in a metal."], "caution": "Some of these results are doubtful; see the notes after them.", "values": {"magnetic_order": "ferromagnetic", "kind_of_order_is_decided_in_this_method": false, "net_moment_μB_per_formula_unit": 6.99, "magnetisation_T": 1.01, "site_moments_μB": {"Eu": 6.65, "O": -0.05}, "spin_polarisation_at_fermi_level_percent": 88, "list_of_orders": [{"order": "parallel spins", "energy_meV_per_magnetic_atom": 0}, {"order": "spins opposed in none of the Eu–Eu pairs at 3.98 Å, half at 6.29 Å and none at 6.90 Å", "energy_meV_per_magnetic_atom": 2.0}, {"order": "spins opposed in none of the Eu–Eu pairs at 3.98 Å, all at 6.29 Å and none at 6.90 Å", "energy_meV_per_magnetic_atom": 3.8}, {"order": "spins opposed in 2/3 of the Eu–Eu pairs at 3.98 Å, 1/3 at 6.29 Å and 1/3 at 6.90 Å", "energy_meV_per_magnetic_atom": 10.2}]}, "structure": {"cell": {"a": 3.985, "c": 11.709}, "sites": [["Eu", "2b", "1/3", "2/3", 0], ["Zn", "2a", 0, 0, 0.2191], ["O", "2a", 0, 0, 0.0565], ["Se", "2b", "1/3", "2/3", 0.2987]], "relaxed_in": "r²SCAN", "starting_structure": "a calculated one from the Open Quantum Materials Database"}, "ground_state": {"method": "r²SCAN", "program": "dft", "energy_above_hull_meV_per_atom": 20}, "notes_on_the_results": {"notes": ["By their coarse meshes of k-points, the list's energies can be several meV off.", "The magnetic order is undecided, since the lowest states are too close to rank with confidence. One of them has opposed spins and no net moment, and the values are for another.", "This is the lowest state found from seven collinear starts. The list's distances and energies, per Eu, are from rougher runs with fewer k-points, on the structure relaxed from parallel spins. With the full k-points, and relaxed only where that promised a gain, the best other state lies 2.0 meV per Eu higher. The list leaves out further states, from +10.6 up.", "r²SCAN puts europium's filled 4f states too high, which often closes a gap, and then makes its magnetic order and spin polarisation unreliable. In that functional the crystal's electrons nearly fill whole bands, so the real one may well be a semiconductor."]}}